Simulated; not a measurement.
{"formula": "SrRuSi3", "space_group": "I4mm", "property": "plasma frequency and Fermi velocity", "method": {"name": "r²SCAN", "program": "The DFT code and BoltzTraP2 26.3.1", "known_error": "In our tests on 28 metals, its plasma frequencies missed the measured ones by 13% in the median and were mostly too high, most of all in the magnets Fe and FeSn, at 1.7 and 2.6 times the measured."}, "notes": ["BoltzTraP2 interpolated the bands from 525 irreducible k-points. The sums over the Fermi surface are at 300 K, without spin–orbit coupling. The plasma frequency is Drude's, unscreened. All electrons are taken to have one mean free path λ, which isn't calculated. Correlations that make electrons heavier are left out."], "values": {"plasma_frequency_eV": 4.38, "rms_fermi_velocity_1e5_m_per_s": 5.76, "resistivity_times_mean_free_path_1e-16_ohm_m2": 15.4, "lowest_plasma_frequency_eV": 3.87, "highest_plasma_frequency_eV": 4.61, "resistivity_times_mean_free_path_along_best_axis_1e-16_ohm_m2": 13.8, "resistivity_times_mean_free_path_along_worst_axis_1e-16_ohm_m2": 20.1}, "structure": {"cell": {"a": 4.235, "c": 10.124}, "sites": [["Sr", "2a", 0, 0, 0], ["Ru", "2a", 0, 0, 0.3497], ["Si", "2a", 0, 0, 0.5904], ["Si", "4b", 0, 0.5, 0.2413]], "relaxed_in": "r²SCAN", "starting_structure": "a calculated one from the Alexandria database"}, "ground_state": {"method": "r²SCAN", "program": "dft", "energy_above_hull_meV_per_atom": 105, "magnetic_order": "none"}, "notes_on_the_results": {"notes": ["The plasma frequency is 4.61 eV in the ab plane and 3.87 along c, with a root mean square of 4.38. On their own k-mesh, these sums have 0.40 states per eV and atom at the Fermi level.", "The resistivity times λ is 13.8 × 10⁻¹⁶ Ω m² in the ab plane and 20.1 along c, with a harmonic mean of 15.4."]}, "run_times": {"this_property": ["r²SCAN single point with band energies, 4 runs (5 atoms, 512 k-points): from 9 s (bands at 89 k-points) to 17 s (bands at 320 k-points) on 4 vCPUs (AMD EPYC), summing to 56 s.", "r²SCAN single point with band energies (5 atoms, 512 k-points, bands at 525 k-points): 8 s on 16 vCPUs (Intel Xeon).", "BoltzTraP2, band interpolation and Boltzmann transport, 3 runs (5 atoms, 4 bands): from 6 s (89 irreducible k-points) to 7 s (525 irreducible k-points) on 4 vCPUs (Intel Xeon), summing to 19 s.", "Together these used 7.1 vCPU-minutes."]}}